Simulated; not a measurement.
{"subject": "Diffusion of one Na adatom on monolayer 1T-HfS₂", "series": ["Adatoms on monolayer 1T-HfS₂, in which the adatom changes", "Na adatoms on free-standing monolayers, in which the monolayer changes"], "substrate": "The cell has Hf₁₆S₃₂ and one adatom, in 14.53 × 14.53 Å at 60°, and is 18.4 Å high. The sheet is free-standing, with no atom held, and its unstrained r²SCAN+rVV10 lattice constant is 3.634 Å. The clean slab was relaxed in each semilocal method, also from one random shake, which found nothing lower by over 0.02 eV.", "method": {"r²SCAN+rVV10": "Plane-wave PAW in the DFT code, with a cutoff of 450 eV (the middle of a smooth one), 2 × 2 k-points centred on Γ, Gaussian smearing of 0.01 eV extrapolated to zero, and a dipole correction. Spin is collinear, with a free moment. Each site and saddle is converged to 0.03 eV/Å on DFT's own forces, and each saddle's DFT curvature along its path is negative or nearly zero, unless a doubt says otherwise. Forces had an SCF tolerance of 1e-6 eV an atom, which is looser than the default. Each energy had the default, and the program's search for lower electronic states.", "rev-vdW-DF2": "Converged in the same way at its own lattice constant (-0.1%), with a cutoff of 420 eV. Its points began at r²SCAN+rVV10's, and it had no search of its own for other sites or paths.", "PBEsol": "Converged in the same way at its own lattice constant (-1.0%), with a cutoff of 420 eV. Its points began at r²SCAN+rVV10's, and it had no search of its own for other sites or paths.", "HSE06+D3(BJ)": "Single points on r²SCAN+rVV10's structures, at 420 eV, with the search for lower electronic states. D3 has its published weights, under which its coefficients can jump along a path, so the barriers are HSE06's without it. Only each route's highest saddle was repeated.", "search": "The learned potential PET-MAD-S v1.6.0 and then PET-OMat-S v1.0.0, corrected to this case's 14 r²SCAN+rVV10 points, proposed the structures. From 8 unlike places it found 2 sites and traced 2 paths between sites. Exchange with the surface's atoms isn't covered. Every energy here is DFT's, but which sites a saddle joins, and the stability of each point in other directions, rest on that corrected potential.", "left_out": "The energies have no zero-point or thermal part, and no spin–orbit coupling. The cell is neutral, and the surface has no defects but those named."}, "known_errors": ["Against 87 measured barriers on flat faces, mostly of metals, r²SCAN+rVV10's median error is 26% (0.08 eV), more often too high than too low, which misses our mark of 20%. Between cases that share an adatom or a substrate and differ by over 0.1 eV, it has the right order in 169 of 186 pairs, with a mean error of 47% of the mean difference. The measurements have errors too, and those of different laboratories sometimes differ severalfold. Only 9 of them aren't on metals (Ge(001), Si(001), TiO2(110), graphene), and there the median error is 31% (0.09 eV), or 26% in PBEsol.", "Against 26 measured adsorption energies of metal atoms, nearly all on metals, r²SCAN+rVV10's median error is 26% (0.53 eV; always guessing the measured median gives 15%), and it binds too strongly in 21. That misses our mark of 10%.", "A harder search from other starts, begun on another potential, was made for 10 random cases of this sort. It changed 1 of 8 barriers by over 0.03 eV (+0.03 eV), and 1 more had a value in only one of the searches. Rearranged structures are only met by chance, and it met one over 0.1 eV below the usual search's lowest in none of those cases. In one its lowest site was 0.4 eV (15%) higher.", "In 5 random cases on sheets, a wider cell changed barriers by a mean of 0.01 eV (2% of their mean size) and at most 0.02 eV, and adsorption energies by a mean of 0.03 eV (1% of their mean size) and at most 0.08 eV. In 1 case the larger cell gave no barrier."], "meanings": "An adsorption energy is from the clean slab and the free atom, and is negative where the atom binds. A barrier for hopping is the highest saddle on the lowest route that was found from the adatom's lowest site to a copy of it, less that site's energy. A structure counts as rearranged, and not as a site, if an atom of the slab has left its place, or if the adatom lies over 2 Å below where it would touch the slab from above (by covalent radii).", "doubts": ["Some of these results are doubtful; see the notes after them."], "energies_eV": {"barrier for hopping, in the easiest direction": {"r²SCAN+rVV10": 0.139, "rev-vdW-DF2": 0.123, "PBEsol": 0.13, "HSE06": 0.129}, "adsorption energy": {"r²SCAN+rVV10": -2.428, "rev-vdW-DF2": -2.305, "PBEsol": -2.452, "HSE06+D3(BJ)": -2.374}}, "agreement_between_methods": ["The barrier for hopping spans 0.016 eV among these 4 methods, or 12% of their mean size.", "The adsorption energy spans 0.147 eV among these 4 methods, or 6% of their mean size.", "They agree on the sign of each energy that more than one of them gives."], "rates_per_second": {"about": "At 25, 100, 250 and 400 °C, for crossing one copy of that saddle from the site that its barrier counts from, by transition-state theory with no tunnelling or recrossing. Every method takes r²SCAN+rVV10's prefactors, which treat the adatom alone, on a held slab, as a quantum harmonic oscillator. The prefactors haven't been checked against measurements, and an error of 0.1 eV in a barrier changes a rate 49-fold at 25 °C and 5.6-fold at 400 °C.", "hopping, in the easiest direction": {"prefactor": "2.9e12, 2.9e12, 2.9e12, 2.9e12 (from vibrations of 3.7, 3.7 and 5.2 THz at the site, and 4.5 and 5.5 THz across the saddle)", "note": "The barrier is under 3 kT from 250 °C in rev-vdW-DF2, PBEsol and HSE06, and from 400 °C in r²SCAN+rVV10. The motion is then no longer by separate hops, and the rate is only a scale.", "r²SCAN+rVV10": "1.3e10, 3.9e10, 1.3e11, 2.6e11", "rev-vdW-DF2": "2.4e10, 6.3e10, 1.9e11, 3.5e11", "PBEsol": "1.8e10, 5.1e10, 1.6e11, 3.1e11", "HSE06": "1.9e10, 5.3e10, 1.7e11, 3.1e11", "fastest_over_slowest": "1.9, 1.6, 1.4, 1.3"}}, "routes_in_r²SCAN+rVV10": {"barrier for hopping, in the easiest direction": "Routes of this height span the whole plane. On the corrected potential one of them has 2 moves, of 2.1 and 2.1 Å, and advances by (1.8, -3.2) Å."}, "sites_and_saddles_in_r²SCAN+rVV10": {"lowest site": {"place": "the site above a chalcogen of the lower plane", "nearest_neighbours_A": "3 S at 2.74, 3 Hf at 3.91", "height_over_the_clean_slab's_outermost_atom_A": 1.76, "most_displaced_atom_of_the_slab": "Hf, by 0.08 Å", "adatom's_Bader_charge_e": 0.91, "adatom's_Hirshfeld_moment_muB": 0.0, "cell's_moment_muB": 0.5, "atoms_around_the_adatom_A": "Na 0.00 0.00 0.00; S 0.00 2.09 -1.78; S -1.81 -1.04 -1.78; S 1.81 -1.04 -1.78; Hf -1.84 1.06 -3.28; Hf 1.84 1.06 -3.28; Hf 0.00 -2.12 -3.28"}, "saddle of the hop": {"energy_over_the_lowest_site_eV": 0.139, "place": "1.0 Å from the site above Hf", "nearest_neighbours_A": "2 S at 2.68, 1 S at 3.57, 1 Hf at 3.64", "height_over_the_clean_slab's_outermost_atom_A": 1.93, "most_displaced_atom_of_the_slab": "Hf, by 0.14 Å", "adatom's_Bader_charge_e": 0.91, "adatom's_Hirshfeld_moment_muB": 0.0, "cell's_moment_muB": 0.5, "adatom's_rough_share_of_the_motion_along_the_path": 0.97, "atoms_around_the_adatom_A": "Na 0.00 0.00 0.00; S 0.97 1.53 -1.97; S -0.84 -1.61 -1.97; S -2.60 1.50 -1.94; Hf -0.85 0.49 -3.51; S 2.76 -1.60 -1.92"}, "other site 1": {"energy_over_the_lowest_site_eV": 0.044, "place": "the site above Hf", "nearest_neighbours_A": "3 S at 2.78, 1 Hf at 3.46", "height_over_the_clean_slab's_outermost_atom_A": 1.83, "most_displaced_atom_of_the_slab": "Hf, by 0.19 Å", "adatom's_Bader_charge_e": 0.91, "adatom's_Hirshfeld_moment_muB": 0.0, "cell's_moment_muB": 0.5, "atoms_around_the_adatom_A": "Na 0.00 0.00 0.00; S 0.00 -2.06 -1.86; S -1.78 1.03 -1.86; S 1.78 1.03 -1.86; Hf 0.00 0.00 -3.46; S -3.61 -2.09 -1.82; S 3.62 -2.09 -1.82; S 0.00 4.18 -1.82"}}, "clean_surface": {"band_edges_on_a_Γ_centred_3x3_mesh_from_the_vacuum_eV": {"r²SCAN+rVV10": [-6.71, -5.08], "HSE06+D3(BJ)": [-7.02, -4.89]}, "the_same_at_the_k_points_of_the_adatom's_runs,_which_can_miss_the_edges": {"r²SCAN+rVV10": [-6.71, -5.08], "HSE06+D3(BJ)": [-7.02, -4.89]}}, "free_atom": {"moment_muB": {"r²SCAN+rVV10": 1.0, "rev-vdW-DF2": 1.0, "PBEsol": 1.0, "HSE06+D3(BJ)": 1.0}}, "notes_on_the_results": {"doubts": ["In r²SCAN+rVV10 the lowest site, saddle of the hop and other site 1 have partly filled or nearly touching levels, so the energy and moment there may depend on the cell and the k-mesh, and no polaron was sought.", "For the lowest site and saddle of the hop, the program warned in HSE06+D3(BJ) of excitonic instability.", "For the lowest site and saddle of the hop, the program warned in HSE06+D3(BJ) that the state's uneven filling of the k-points may be an artefact of exact exchange.", "In HSE06+D3(BJ) the lowest site and saddle of the hop have partly filled or nearly touching levels, so the energy and moment there may depend on the cell and the k-mesh, and no polaron was sought."]}, "run_times": ["r²SCAN+rVV10 scan of a sheet's lattice constant in the DFT code (3 atoms): 15 s on 8 vCPUs (AMD EPYC).", "r²SCAN+rVV10 relaxation of a clean slab (48 atoms): 100 s on 16 vCPUs (AMD EPYC).", "search for sites and paths on the learned potential PET-MAD-S v1.6.0 (49 atoms): 58 s on 8 vCPUs (AMD EPYC).", "r²SCAN+rVV10 single points that steer the search in the DFT code, 5 runs (49 atoms): 8 to 15 s each on one H100.", "search for sites and paths on the learned potential PET-OMat-S v1.0.0, corrected to the DFT points so far, 2 runs (49 atoms): 89 to 95 s each on 8 vCPUs (AMD EPYC, Intel Xeon).", "r²SCAN+rVV10 points that settle a minimum, and its search for lower states, in the DFT code, 2 runs (49 atoms): 34 to 56 s each on one H100.", "r²SCAN+rVV10 points that settle a saddle, and its search for lower states, in the DFT code (49 atoms): 35 s on one H100.", "r²SCAN+rVV10 single point of a clean slab, with the search for lower states, in the DFT code (48 atoms): 96 s on 16 vCPUs (AMD EPYC).", "r²SCAN+rVV10 states of a free atom in the DFT code (1 atoms): 26 s on 8 vCPUs (AMD EPYC).", "r²SCAN+rVV10 single point of a clean slab, for its band edges, in the DFT code (48 atoms): 9 s on one H200.", "r²SCAN+rVV10 single points for the adatom's vibrations in the DFT code, 2 runs (49 atoms): 22 to 24 s each on one H100.", "rev-vdW-DF2 scan of a sheet's lattice constant in the DFT code (3 atoms): 22 s on 8 vCPUs (AMD EPYC).", "rev-vdW-DF2 relaxation of a clean slab, 2 runs (48 atoms): 21 to 74 s each on 16 vCPUs (AMD EPYC).", "rev-vdW-DF2 single point of a clean slab, with the search for lower states, in the DFT code (48 atoms): 48 s on 16 vCPUs (AMD EPYC).", "rev-vdW-DF2 states of a free atom in the DFT code (1 atoms): 87 s on 8 vCPUs (Intel Xeon).", "rev-vdW-DF2 points that settle a minimum, and its search for lower states, in the DFT code, 2 runs (49 atoms): 23 s each on one H100.", "rev-vdW-DF2 points that settle a saddle, and its search for lower states, in the DFT code (49 atoms): 28 s on one H100.", "PBEsol scan of a sheet's lattice constant in the DFT code (3 atoms): 12 s on 8 vCPUs (AMD EPYC).", "PBEsol relaxation of a clean slab, 2 runs (48 atoms): 11 to 49 s each on 16 vCPUs (AMD EPYC).", "PBEsol single point of a clean slab, with the search for lower states, in the DFT code (48 atoms): 43 s on 16 vCPUs (AMD EPYC).", "PBEsol states of a free atom in the DFT code (1 atoms): 9 s on 8 vCPUs (AMD EPYC).", "PBEsol points that settle a minimum, and its search for lower states, in the DFT code, 2 runs (49 atoms): 23 to 32 s each on one H100.", "PBEsol points that settle a saddle, and its search for lower states, in the DFT code (49 atoms): 38 s on one H100.", "HSE06+D3(BJ) single point of a clean slab, with the search for lower states, in the DFT code (48 atoms): 32 s on one H200.", "HSE06+D3(BJ) states of a free atom in the DFT code (1 atoms): 36 s on 8 vCPUs (AMD EPYC).", "HSE06+D3(BJ) single point of a clean slab, for its band edges, in the DFT code (48 atoms): 13 s on one H200.", "HSE06+D3(BJ) single points, with the search for lower states, in the DFT code (49 atoms): 106 s on one H100."]}